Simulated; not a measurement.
{"formula": "YMg14Ti", "space_group": "Pm", "property": "magnetic moments under pressure", "method": {"name": "r²SCAN, from cells of slightly less and more volume with the shape and atoms relaxed, at 0 K", "program": "dft", "known_error": "In our tests of r²SCAN on three strongly magnetic metals, the net moment's fall with pressure was within 12% of the measured one in two of them, but three times too small in YFe₂, and in 29 crystals whose d ln m/d ln V was 1 or more, another meta-GGA found no magnetic order in half, and typically differed by a factor of two in the rest."}, "notes": ["The remaining notes are on the crystal's structure and ground state.", "r²SCAN can give a metal moments that are too large, or that the real one lacks, and can choose the wrong order."], "structure": {"cell": {"a": 6.041, "b": 9.954, "c": 6.233, "beta": 101.53}, "sites": [["Y", "1a", 0, 0, 0], ["Mg", "1a", 0.4662, 0, 0.7945], ["Mg", "1a", 0.503, 0, 0.3177], ["Mg", "1b", 0.4531, 0.5, 0.1376], ["Mg", "1b", 0.4654, 0.5, 0.6352], ["Mg", "1b", 0.9316, 0.5, 0.9712], ["Mg", "1b", 0.938, 0.5, 0.4712], ["Mg", "2c", 0.2257, 0.2571, 0.3298], ["Mg", "2c", 0.233, 0.265, 0.8217], ["Mg", "2c", 0.7109, 0.242, 0.1505], ["Mg", "2c", 0.7272, 0.2364, 0.6473], ["Ti", "1a", 0.0026, 0, 0.4988]], "relaxed_in": "r²SCAN", "starting_structure": "a calculated one from the Alexandria database"}, "values": {"log_moment_slope_with_log_volume": 0.77, "hydrostatic_bulk_modulus_GPa": 40.3}, "ground_state": {"method": "r²SCAN", "program": "dft", "energy_above_hull_meV_per_atom": 53, "magnetic_order": "antiferromagnetic"}, "notes_on_the_results": {"notes": ["With 2% less and more volume (steps of 0.02 in ln V), and the shape and atoms relaxed, in the same magnetic order, the pressure changes by +0.84 and −0.77 GPa, which is a bulk modulus of 40.3 GPa. Each 1% of volume changes a by 0.44%, b by 0.21% and c by 0.42%, and the angles too.", "The integral of the spin density's size, which is 0.19 μB per atom, changes by −1.48% when squeezed and by +1.59% when stretched, so d ln m/d ln V is 0.77.", "The remaining notes are on the crystal's structure and ground state.", "The crystal's relaxation began in space group Amm2 with 16 atoms in the primitive cell, and didn't keep that symmetry."]}, "run_times": {"this_property": ["r²SCAN relaxation in a fixed cell, 9 runs (32 atoms, 128 k-points, spin-polarised): from 5.2 min (3 steps) to 7.3 min (4 steps) on 16 vCPUs (Intel Xeon), summing to 54 min."]}}